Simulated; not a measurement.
{"formula": "Yb2Ti2O7", "space_group": "Fd-3m", "property": "electric field gradients and quadrupole couplings", "method": {"name": "r²SCAN", "program": "dft", "known_error": "In our tests on 74 crystals, none a known magnet or with a U, 83 quadrupole couplings lay typically 10% from the measured ones, but small ones can be far off, and in four salts with nearly degenerate d orbitals Fe's Mössbauer splittings were mostly 1.6 to 3 times too large."}, "notes": ["The gradients are for atoms at rest. Vzz is the tensor's principal value of largest size. A coupling is the size of eQVzz/h, for the isotope's tabulated quadrupole moment Q (Stone, IAEA, INDC(NDS)-0833, 2021). A site's number counts its element's sites in the structure's order.", "Spin–orbit coupling is left out, which can move the gradients at and beside Yb. In our tests it moved some heavy elements' by next to nothing, and Bi's in Bi₂Se₃ by over half.", "The gradients are those of the magnetic state, whose order, uneven filling of the orbitals or slight distortion can give a site a gradient or an asymmetry that the structure's symmetry forbids. Where it makes a site's atoms differ, the largest is given. An NQR line leaves out the hyperfine field of that order, which would split it.", "The remaining notes are on the crystal's structure and ground state.", "r²SCAN binds trivalent Yb too weakly, by about 0.6 eV for each Yb atom beyond its usual error, and divalent YbCl₂ by 0.4, in our tests against measurement. It also puts Yb's filled 4f levels too high, which narrows the gap of a compound of divalent Yb or closes it.", "Beside the open 4f shell of trivalent Ce, Eu or Yb, the gap in r²SCAN usually opens at the 4f levels, and was 4 to 8 times too narrow in our tests on five oxides.", "With spin–orbit coupling a gap in r²SCAN is usually too narrow, so it needn't be nearer the real one than the gap without.", "r²SCAN can choose the wrong magnetic order, or give one to a crystal that really has none."], "caution": "The crystal's structure or ground state is in some doubt; see the notes after the results.", "structure": {"origin_choice": 2, "cell": {"a": 10.016}, "sites": [["Yb", "16c", 0, 0, 0], ["Ti", "16d", 0.5, 0.5, 0.5], ["O", "8a", 0.125, 0.125, 0.125], ["O", "48f", 0.4185, 0.125, 0.125]], "relaxed_in": "r²SCAN", "starting_structure": "a measured one from the Crystallography Open Database"}, "values": {"sites": {"Yb": {"Vzz_1e21_V_per_m2": null}, "Ti": {"Vzz_1e21_V_per_m2": 5.07, "asymmetry": 0.0, "Vzz_axis": "along ⟨111⟩", "isotope": "49Ti", "quadrupole_coupling_size_MHz": 30.3, "highest_NQR_line_MHz": 6.49}, "O1": {"Vzz_1e21_V_per_m2": 0.0}, "O2": {"Vzz_1e21_V_per_m2": 1.54, "asymmetry": 0.25, "isotope": "17O", "quadrupole_coupling_size_MHz": 0.954, "highest_NQR_line_MHz": 0.283}}}, "ground_state": {"method": "r²SCAN", "program": "dft", "energy_above_hull_meV_per_atom": 0, "magnetic_order": "ferromagnetic", "kind_of_order_is_decided_in_this_method": false}, "notes_on_the_results": {"notes": ["In 10²¹ V/m², Vzz comes out as −26.2 (asymmetry 0.00) at Yb. That isn't given as a value, since the f shell may be partly filled, and this calculation can't be relied on for which of its orbitals are filled.", "The remaining notes are on the crystal's structure and ground state.", "The magnetic order is undecided, since the lowest states are too close to rank with confidence.", "The gap depends on the order: in r²SCAN and on the same k-points, another state, with opposed spins and no net moment, has a gap that is 0.08 eV wider."]}, "run_times": {"this_property": ["r²SCAN single point with electric field gradients (22 atoms, 6×6×6 k-mesh, spin-polarised): 3.0 min on 4 vCPUs (Intel Xeon)."]}}